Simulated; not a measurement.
{"formula": "FeI2", "space_group": "P-3m1", "property": "relaxed structure and ground state", "method": {"name": "LDA", "program": "dft", "in_general": "The crystal is relaxed with density functional theory in a plane-wave PAW code, using LDA, the local density approximation, with spin. DFT starts from a learned potential's guess (PET-MAD or PET-OMat) where that lies near the starting structure, and from the starting structure too where the guess goes far. A few collinear magnetic orders are tried wherever a moment survives, and the relaxation keeps the starting symmetry unless such an order lowers it. All this is at 0 K, for perfectly ordered crystals, without zero-point energy, spin–orbit coupling, a Hubbard U or long-range dispersion forces.", "caveats": ["Spin–orbit coupling, which is left out, may narrow or close this gap. In our tests on 207 iodides, pooled over methods from PBE and r²SCAN to hybrids and G₀W₀, it took 0.2 eV off the gap in the median, and up to 0.5.", "Its PAW files were made for PBE, and in tests two programs' LDA formation energies typically differed by 0.01 eV per atom, and by 0.02 in oxides."]}, "structure": {"cell": {"a": 3.765, "c": 5.987}, "sites": [["Fe", "1a", 0, 0, 0], ["I", "2d", "1/3", "2/3", 0.2231]], "relaxed_in": "LDA", "starting_structure": "a calculated one from the Materials Project", "before_relaxation": {"space_group": "P-3m1", "cell": {"a": 4.038, "c": 7.041}, "sites": [["Fe", "1a", 0, 0, 0], ["I", "2d", "1/3", "2/3", 0.2272]]}}, "values": {"volume_Å3_per_atom": 24.5, "density_g_per_cm3": 7.0, "formation_energy_eV_per_atom": 0.042, "band_gap_eV": 0.3, "least_direct_gap_eV": 0.36, "magnetic_order": "none"}, "measured": ["Measured at an unlisted temperature: a = 4.040 Å and c = 6.750 Å (Wyckoff, Crystal Structures, volume 1, 1963; COD 9009103). The relaxed volume is 23.0% smaller. Only the cell is compared, since that entry's coordinates are uncertain."], "notes_on_the_results": {"notes": ["Relaxed FeI₂: space group P-3m1, 3 atoms in the primitive cell, 24.50 Å³ per atom, 7.00 g/cm³", "Neighbours: Fe has 6 I at 2.55 Å [FeI₆ octahedron, angles 85 to 95°]. I has 3 Fe at 2.55 Å. The shortest Fe–Fe distance is 3.77 Å.", "The strongest bonds, judged by their lengths, form layers, and the shortest contact between those is I–I at 3.96 Å.", "Formation energy: 0.042 eV per atom, from hcp Fe (space group P6_3/mmc; LDA puts this form 160 meV per atom lower than bcc Fe) and solid I₂ (space group Cmce).", "Magnetism: no moments.", "This is the lowest state found from 19 collinear starts. With each relaxed and with the full k-points, this state lies 92 meV per Fe below parallel spins.", "Band gap (LDA): 0.30 eV, indirect, from a point near k = (0.01, 0.19, 0.36) to a point near k = (0, 0.26, 0.31). At their nearest, the two edges' k-points lie 0.15 Å⁻¹ apart. The least direct gap is 0.36 eV, at a point near k = (0, 0.24, 0.33). Spin–orbit coupling, which is left out, may narrow or close this gap. In our tests on 207 iodides, pooled over methods from PBE and r²SCAN to hybrids and G₀W₀, it took 0.2 eV off the gap in the median, and up to 0.5. Here k is in the reciprocal axes of the conventional cell."]}, "run_times": {"this_calculation": ["LDA single point, 25 runs: from 2 s (3 atoms, 243 k-points, light settings) to 40 s (6 atoms, 144 k-points, spin-polarised, light settings) on 4 vCPUs, summing to 6.5 min.", "LDA relaxation, 6 runs: from 6 s (3 atoms, 288 k-points, 4 steps) to 69 s (3 atoms, 450 k-points, spin-polarised, 10 steps) on 4 vCPUs, summing to 3.3 min.", "LDA relaxation, 3 runs (spin-polarised): from 8 s (6 atoms, 300 k-points, 5 steps) to 76 s (3 atoms, 2,890 k-points, 4 steps) on 16 vCPUs (AMD EPYC), summing to 1.8 min.", "LDA single point with band energies, 3 runs (3 atoms, 384 k-points): from 3 s (bands at 21 k-points) to 6 s (bands at 192 k-points) on 4 vCPUs (Intel Xeon), summing to 13 s.", "Together these used 68 vCPU-minutes."]}}